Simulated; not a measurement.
{"formula": "Y2Se2S", "space_group": "Cmcm", "property": "refractive index and optical absorption", "method": {"name": "r²SCAN by independent particles, moved to HSE06's gap, without excitons, local fields, phonons or spin–orbit coupling", "program": "dft", "known_error": "In our tests on 54 crystals with direct gaps over 1.2 eV, it missed the refractive index measured below the gap by 3% on average, while Abbe numbers were about a quarter too high, and absorption near the edge was often only half the measured."}, "notes": ["The onsets share the error of HSE06's gap. In our tests on 150 semiconductors to which it gave 1 to 4 eV, HSE06 missed the measured gap by 0.3 eV on average, and was up to about 1 eV too narrow in ionic ones.", "Coordinates of k are in the reciprocal axes of the conventional cell."], "caution": "Some of these results are doubtful; see the notes after them.", "structure": {"cell": {"a": 3.969, "b": 13.076, "c": 9.535}, "sites": [["Y", "4a", 0, 0, 0], ["Y", "4c", 0, 0.2622, 0.25], ["Se", "8f", 0, 0.3521, 0.5669], ["S", "4c", 0, 0.9044, 0.25]], "relaxed_in": "r²SCAN", "starting_structure": "a guess, made by putting other elements into another crystal's structure, and relaxing or resizing it with learned potentials"}, "values": {"refractive_index_at_long_wavelengths": 2.66, "electronic_permittivity": 7.06, "refractive_index_at_589_nm": 2.9, "refractive_index_at_589_nm_by_polarisation": {"along a": 2.99, "along b": 2.87, "along c": 2.85}, "birefringence_at_long_wavelengths": 0.085, "birefringence_at_589_nm": 0.139, "abbe_number": null, "onset_of_direct_absorption_at_1_per_μm_eV": 2.49, "onset_above_band_gap_eV": 1.19, "onset_of_direct_absorption_at_10_per_μm_eV": 2.97, "direct_absorption_at_589_nm_per_μm": 0.43, "efficiency_of_an_ideal_solar_cell_0.5_μm_thick_by_direct_absorption_percent": 9.2}, "ground_state": {"method": "r²SCAN", "program": "dft", "energy_above_hull_meV_per_atom": 13, "magnetic_order": "none"}, "notes_on_the_results": {"notes": ["Every transition is moved up by 0.43 eV, which makes the least direct gap 1.82 eV, as in HSE06. The band gap in HSE06 is 1.30 eV, and without phonons nothing is absorbed between the two.", "The transition across r²SCAN's least direct gap, at a point near k = (0, 0.67, 0), is weak: its Kane energy 2|p|²/m is 0.07 eV, as a mean over polarisations (0.00 along a, 0.00 along b and 0.20 along c). The first transition at that point whose mean Kane energy is 1 eV or more lies 0.94 eV higher.", "Direct absorption that is under 1 per μm, but can still matter in a thick piece, begins at the least direct gap of 1.82 eV.", "Some polarisation reaches 1 per μm at 2.11 eV, and at 2.63 eV all of them do, a spread of 0.52 eV. By axis, it is first reached at 2.63 eV along a, 2.48 eV along b and 2.11 eV along c.", "Up to 9 eV, the mean ε₂, smoothed, has a peak of 12 at 4.9 eV.", "Light of 589 nm lies above the direct gap, so the index there is the real part of a complex one, which we haven't tested and which can change fast with the wavelength. The mean index rises by 0.2535 from 656 to 486 nm, for an Abbe number of 7.5, which doesn't count, since the crystal absorbs at or near those wavelengths.", "Sunlight (AM1.5G) offers 35.7 mA/cm² above the band gap of 1.30 eV, of which a film 500 nm thick on a mirror, with no reflection at its front, absorbs 10.2 by direct transitions. With only the radiative loss of a perfect absorber with that gap, a film's efficiency would be 9.2%. With so indirect a gap a real film also absorbs with a phonon's help, as silicon does, and could be far more efficient.", "The remaining notes are on the crystal's structure and ground state.", "At its size, the gap in r²SCAN is typically 20 to 40% too narrow, by our tests, and can be under half the real one."]}, "run_times": {"this_property": ["HSE06 single point with band energies (10 atoms, 81 k-points, bands at 3 k-points): 41 s on 16 vCPUs (AMD EPYC).", "r²SCAN single point with independent-particle optics, 2 runs (10 atoms, 144 k-points): 17 s (1 k-point for the optics, 36 empty bands) and 5.4 min (66 empty bands) on 4 vCPUs (AMD EPYC).", "Together these used 34 vCPU-minutes."]}}